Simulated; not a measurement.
{"series": "desorption of a radical, as the crystal changes (reaction: C₂H₅* → C₂H₅(g); face: (0001); cover of the other sites: H; other atom's group: H)", "what_changes": "the crystal", "about": "These values are gathered from the members' own records, and the series may have further members that aren't given here. A pair of members is compared in the methods that have both. The methods disagree on it if two put it in opposite orders, each by more than any stated margin, and it's otherwise too close to tell if one is within that margin. Signs are counted likewise. A percentage is null where the mean size is within the margin. Agreement between methods doesn't show that they're right.", "quantities": [{"quantity": "the desorption energy, in eV", "methods_and_checks": ["Plane-wave PAW DFT on slabs in the DFT code, with no zero-point terms. A learned potential proposed the structures, r²SCAN+rVV10 converged them, and any other method is a single point on those. Too few measurements were found to check this sort of step. Against the measured barrier to methyl's desorption from GaAs(001), whose face and coverage needn't be ours, r²SCAN+rVV10 was 0.37 eV too low (19% of its size). On the same structures the error was 0.26 eV (13%) in HSE06-D3(BJ), 0.36 eV (18%) in rev-vdW-DF2, 0.74 eV (38%) in RPBE. RPBE has no dispersion term, so can put a state that dispersion binds, as it does a large adsorbed molecule, far too high. The methods' agreement is therefore also counted without it."], "members": [{"member": "AlN, at a surface Al atom, with one top atom in four uncovered", "r²SCAN+rVV10": 3.68, "HSE06-D3(BJ)": 3.93, "rev-vdW-DF2": 3.68, "RPBE": 2.84, "ωB97M-V": 4.2}, {"member": "GaN, at a surface Ga atom, with one top atom in four uncovered", "r²SCAN+rVV10": 3.18, "HSE06-D3(BJ)": 3.4, "rev-vdW-DF2": 3.18, "RPBE": 2.39, "ωB97M-V": 3.56}, {"member": "InN, at a surface In atom, with one top atom in four uncovered", "r²SCAN+rVV10": 2.1, "HSE06-D3(BJ)": 2.28, "rev-vdW-DF2": 2.06, "RPBE": 1.47}], "agreement": {"margin": 0.03, "all methods but RPBE": {"on_each_member's_sign": {"agree": 3, "disagree": 0}, "on_each_pair's_order": {"agree": 3, "disagree": 0}}, "all methods": {"on_each_member's_sign": {"agree": 3, "disagree": 0}, "on_each_pair's_order": {"agree": 3, "disagree": 0}}, "HSE06-D3(BJ) against r²SCAN+rVV10": {"on_each_member's_sign": {"agree": 3, "disagree": 0}, "on_each_pair's_order": {"agree": 3, "disagree": 0}, "mean_difference": 0.217, "mean_absolute_difference_as_percent_of_the_mean_size": 7.3, "mean_absolute_difference_in_changes_between_members_as_percent_of_their_mean_size": 4.4}, "rev-vdW-DF2 against r²SCAN+rVV10": {"on_each_member's_sign": {"agree": 3, "disagree": 0}, "on_each_pair's_order": {"agree": 3, "disagree": 0}, "mean_difference": -0.0133, "mean_absolute_difference_as_percent_of_the_mean_size": 0.4, "mean_absolute_difference_in_changes_between_members_as_percent_of_their_mean_size": 2.5}, "ωB97M-V against r²SCAN+rVV10": {"on_each_member's_sign": {"agree": 2, "disagree": 0}, "on_each_pair's_order": {"agree": 1, "disagree": 0}, "mean_difference": 0.45, "mean_absolute_difference_as_percent_of_the_mean_size": 13.1, "mean_absolute_difference_in_changes_between_members_as_percent_of_their_mean_size": 28.0}, "RPBE against r²SCAN+rVV10": {"on_each_member's_sign": {"agree": 3, "disagree": 0}, "on_each_pair's_order": {"agree": 3, "disagree": 0}, "mean_difference": -0.753, "mean_absolute_difference_as_percent_of_the_mean_size": 25.2, "mean_absolute_difference_in_changes_between_members_as_percent_of_their_mean_size": 13.3}}}]}